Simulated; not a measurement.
{"formula": "S2O5F2", "space_group": "P-42_1c", "property": "band gap", "method": {"name": "HSE06, without phonons or spin–orbit coupling, but for the values that name the coupling", "program": "dft", "known_error": "In our tests on crystals of molecules or rare-gas atoms, HSE06's gap was 2 to 4.6 eV narrower than our G₀W₀'s and 3.8 narrower than one measured band gap, though 0.3 above one edge of absorption."}, "values": {"band_gap_eV": 8.07, "gap_type": "direct", "valence_top_at": "Γ", "conduction_bottom_at": "Γ", "least_direct_gap_eV": 8.07, "band_gap_with_spin_orbit_eV": 8.07}, "structure": {"cell": {"a": 7.412, "c": 9.089}, "sites": [["S", "8e", 0.0789, 0.3247, 0.1373], ["O", "4d", 0, 0.5, 0.2226], ["O", "8e", 0.0268, 0.7105, 0.0115], ["O", "8e", 0.1155, 0.2004, 0.2505], ["F", "8e", 0.0943, 0.2407, 0.585]], "relaxed_in": "r²SCAN+rVV10", "starting_structure": "a measured one from the Crystallography Open Database"}, "ground_state": {"method": "r²SCAN+rVV10", "program": "dft", "energy_above_hull_meV_per_atom": 0, "band_gap_eV": 6.69, "magnetic_order": "none"}, "notes_on_the_results": {"notes": ["Spin–orbit coupling doesn't change the gap in r²SCAN on this structure, and so is taken not to change HSE06's."]}, "run_times": {"this_property": ["HSE06 single point with band energies (36 atoms, 18 k-points, bands at 4 k-points): 37 s on 16 vCPUs (AMD EPYC).", "r²SCAN single point, 2 runs (36 atoms): 20 s (3×3×3 k-mesh) and 36 s (72 k-points) on 4 vCPUs (Intel Xeon 6975P-C).", "r²SCAN single point with band energies, 2 runs (36 atoms, 3×3×3 k-mesh): 34 s (bands at 12 k-points) and 85 s (bands at 29 k-points) on 4 vCPUs (Intel Xeon).", "r²SCAN+SOC single point with band energies (36 atoms, 3×3×3 k-mesh, with a search for the band edges over many further k-points): 4.3 min on 16 vCPUs (Intel Xeon).", "Together these used 91 vCPU-minutes.", "Of these, the runs added for a study of the band edges with spin–orbit coupling (methods run: r²SCAN, r²SCAN+SOC) used 81 vCPU-minutes.", "A calculation may also rest on runs that weren't added for it."]}}